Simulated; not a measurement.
{"formula": "YbCuW2O8", "space_group": "P2/c", "property": "surface energy and work function", "of": {"face": "(0 1 1)", "termination": "half a plane of O, with CuO at 0.10 Å beneath it as cut"}, "method": {"name": "r²SCAN on a slab", "program": "dft", "known_error": "In our r²SCAN tests on four faces of Fe and Ni, work functions were 0.25 to 1.0 eV too low, and Fe's mean surface energy matched measurement; other magnets' are untested."}, "notes": ["The slab was started in the crystal's magnetic order, and no other was tried at the face.", "Its f electrons can settle in other orbitals than the crystal's, which isn't checked directly. In our tests that moved a metal's surface energy by about 0.1 J/m², and made an oxide's far too high.", "The surface stress is rough: in our test on one face of a metal, it went from 0.8 to 1.9 N/m with the mesh and the thickness.", "The moments are sizes, for each element's outermost atoms, however deep those lie. Each is within a sphere whose radius is about 0.4 of its atom's shortest bond, so a change in that bond at the face changes the value by that alone.", "The cut leaves half of one plane on each side, and a face that ends in a whole plane can have very different values.", "The cut breaks 10.5 Cu–O (2.01 to 2.08 Å), 7.0 W–O (1.87 to 2.09 Å) and 3.5 Yb–O (2.35 Å) bonds per nm², for the two new faces together.", "The slab is bare and stoichiometric. A learned potential (PET-OMat) chose its cut and starting positions, from which r²SCAN relaxed it, with its middle held. A reconstruction may have been missed, and no other thickness was tried.", "The values leave out spin–orbit coupling.", "The remaining notes are on the crystal's structure and ground state.", "r²SCAN binds trivalent Yb too weakly, by about 0.6 eV for each Yb atom beyond its usual error, and divalent YbCl₂ by 0.4, in our tests against measurement. It also puts Yb's filled 4f levels too high, which narrows the gap of a compound of divalent Yb or closes it.", "r²SCAN can give a metal moments that are too large, or that the real one lacks, and can choose the wrong order."], "caution": "Some of these results are doubtful; see the notes after them.", "values": {"surface_energy_J_per_m2": 0.84, "work_function_eV": 6.74, "tensile_surface_stress_averaged_over_directions_N_per_m": -0.3, "outer_atoms_move_out_from_slab_middle_A": {"O": 0.09}, "moment_within_spheres_of_topmost_atoms_μB": {"Yb": 0.71}, "their_moment_within_spheres_in_the_crystal_μB": {"Yb": 0.68}}, "structure": {"cell": {"a": 4.956, "b": 5.938, "c": 10.873, "beta": 114.53}, "sites": [["Yb", "2e", 0, 0.1738, 0.25], ["Cu", "2f", 0.5, 0.7785, 0.25], ["W", "4g", 0.2391, 0.3246, 0.9868], ["O", "4g", 0.1567, 0.4103, 0.61], ["O", "4g", 0.2169, 0.1326, 0.1084], ["O", "4g", 0.2767, 0.1421, 0.8623], ["O", "4g", 0.345, 0.3898, 0.4033]], "relaxed_in": "r²SCAN", "starting_structure": "a measured one from the Crystallography Open Database", "slab": {"atoms": 72, "thickness_A": 15.3, "surface_cell": {"a": 4.96, "b": 11.55, "gamma": 92.2}}}, "ground_state": {"method": "r²SCAN", "program": "dft", "energy_above_hull_meV_per_atom": 0, "magnetic_order": "ferromagnetic", "kind_of_order_is_decided_in_this_method": false}, "notes_on_the_results": {"notes": ["Relaxing forms new Cu–O bonds of 1.91 Å in place of severed ones.", "It moves O atoms by up to 1.8 Å, so the values are of a face that has rearranged, and may no longer end as it was cut.", "Another cut of this face gives 0.73 J/m².", "The remaining notes are on the crystal's structure and ground state.", "The magnetic order is undecided, since the lowest states are too close to rank with confidence.", "The ground state's Fermi level lies about 0.2 eV below a gap of about 1.3 eV, with 2 holes between them for every 24 atoms.", "With an open 4f shell on Yb, the crystal may really have a gap: in our tests r²SCAN left none in NaYbS₂, to which HSE06 gave 2.2 eV."]}, "run_times": {"this_property": ["The learned potential PET-OMat, first guess at the structure, which DFT may not use (24 atoms): 12 s on 4 vCPUs (AMD EPYC).", "The learned potential PET-OMat, screening and relaxations of candidate slabs, 3 runs (at most 96 atoms): from 2.2 min (1 face) to 15 min (14 faces) on 16 vCPUs, summing to 19 min.", "r²SCAN relaxation in a fixed cell, 4 runs (32 k-points, spin-polarised, cell with vacuum): from 3.9 min (48 atoms, 8 steps) to 17 min (96 atoms, 7 steps) on 16 vCPUs (Intel Xeon), summing to 41 min.", "r²SCAN single point, 7 runs (spin-polarised): from 2.7 min (48 atoms, 66 k-points, cell with vacuum) to 13 min (96 atoms, 55 k-points, cell with vacuum) on 16 vCPUs (Intel Xeon), summing to 48 min.", "Together these used 29 vCPU-hours.", "These runs were for 4 cuts of its faces together."]}}